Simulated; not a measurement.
{"formula": "C6H8CdCl2N2", "space_group": "P2_1/m", "property": "Bader charges", "method": {"name": "r²SCAN+rVV10, with Bader's analysis of the density", "program": "our DFT code", "known_error": "In our tests on over 100 crystals, our DFT code's and VASP's mean charges of an element differed by 0.01 e in the median, and by about 0.3 e at most, in perchlorates, where our DFT code's match a calculation with all the electrons."}, "notes": ["Sites are numbered by element in the order of the structure's list, and are given only where an element's atoms differ by 0.05 e or more.", "A Bader charge is not an oxidation state: in a salt it's usually smaller, and in an alloy it also counts how the atoms share the space.", "Our own script averages the atoms' charges, and gives any maximum of the density on a bond between two like atoms of a non-metal or metalloid to those atoms.", "The remaining notes are on the crystal's structure and ground state.", "The gap in r²SCAN+rVV10 is typically 20 to 30% too narrow, by our tests."], "structure": {"cell": {"a": 6.062, "b": 7.517, "c": 9.954, "beta": 107.63}, "sites": [["N", "4f", 0.3421, 0.0587, 0.1892], ["H", "4f", 0.1741, 0.0848, 0.6068], ["H", "4f", 0.2546, 0.5779, 0.4105], ["H", "4f", 0.4015, 0.5655, 0.2211], ["H", "4f", 0.459, 0.1149, 0.1467], ["Cd", "2a", 0, 0, 0], ["C", "4f", 0.2119, 0.1576, 0.5224], ["C", "4f", 0.2573, 0.0663, 0.4125], ["C", "4f", 0.3074, 0.1568, 0.3034], ["Cl", "2e", 0.1135, 0.25, 0.8499], ["Cl", "2e", 0.7607, 0.25, 0.0827]], "relaxed_in": "r²SCAN+rVV10", "starting_structure": "a measured one from the Crystallography Open Database"}, "values": {"mean_charges_e": {"N": -1.19, "H": 0.24, "Cd": 1.21, "C": 0.1, "Cl": -0.69}, "charges_of_unlike_sites_e": {"H1": 0.07, "H2": 0.05, "H3": 0.41, "H4": 0.44, "C1": -0.04, "C2": -0.01, "C3": 0.35}, "mean_basin_volumes_Å3": {"N": 13.5, "H": 5.3, "Cd": 15.6, "C": 10.4, "Cl": 32.1}}, "ground_state": {"method": "r²SCAN+rVV10", "program": "our DFT code", "energy_above_hull_meV_per_atom": 137, "magnetic_order": "none"}, "run_times": {"this_property": ["Our DFT code, r²SCAN+rVV10 single point with Bader charges (38 atoms, 90 k-points): 16 s on 16 vCPUs (AMD EPYC)."]}}